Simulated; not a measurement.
{"formula": "CoAl3", "space_group": "P6_3/mmc", "property": "optical response and colour of a metal", "method": {"name": "r²SCAN", "program": "dft", "known_error": "In our tests on 21 metals, its reflectance near 633 nm missed the measured one by 4 percentage points in the median, but by 19 to 28 in copper, TiN and AuAl₂, and in an earlier test by 38 in VN."}, "notes": ["The spectrum is that of independent particles, without local fields or spin–orbit coupling. The free electrons' damping isn't calculated, but taken as 0.1 eV. The transitions between bands are smeared by 0.1 eV, and their lifetimes, which would smooth peaks and dips, are left out.", "A reflectance is a flat surface's at normal incidence, and the colour is that of its mirror reflection in daylight. They and ε are means over polarisations. The film is free-standing and has that mean ε, and the sunlight is AM1.5G. The sphere is far smaller than the wavelength, and a value for a range is a mean over photon energy.", "The lowest plasmon is taken as the first energy at which ε₁ rises through zero with an ε₂ under 2, or under 5 if that zero is sharp. The strongest peak of energy loss can lie far higher. Over 8 eV ε₁ often grazes zero, so the plasmon can be many eV wide, and another zero could have counted. Its energy hasn't been tested against measurement."], "structure": {"cell": {"a": 4.116, "c": 7.499}, "sites": [["Co", "2c", "1/3", "2/3", 0.25], ["Al", "2b", 0, 0, 0.25], ["Al", "4f", "1/3", "2/3", 0.5772]], "relaxed_in": "r²SCAN", "starting_structure": "a calculated one from the Alexandria database"}, "values": {"unscreened_plasma_energy_of_free_electrons_eV": 3.72, "least_unscreened_plasma_energy_over_polarisations_eV": 3.57, "polarisation_of_plasmon_and_onset": "none, as they are those of the mean ε", "lowest_plasmon_eV": 18.0, "interband_onset_eV": null, "reflectance_percent": {"450 nm": 48, "550 nm": 49, "633 nm": 50, "650 nm": 51}, "permittivity_at_633_nm": {"ε1": 16, "ε2": 21}, "interband_ε2": {"0.5 eV": 7.9, "0.75 eV": 8.4, "1 eV": 5.0, "1.25 eV": 5.3, "1.5 eV": 10, "2 eV": 21, "3 eV": 18, "5 eV": 17}, "colour_CIELAB": {"L*": 76, "a*": 0, "b*": 2, "C*": 2}, "sunlight_absorbed_by_an_opaque_piece_percent": 53, "daylight_through_a_10_nm_film_percent": 20, "width_of_hyperbolic_range_eV": 0.0, "absorption_of_a_small_sphere_in_water_um2_per_um3": {"400 to 700 nm": 8.6, "700 to 1350 nm": 2.7}, "mean_interband_ε2_from_800_to_2500_nm": 7.0}, "ground_state": {"method": "r²SCAN", "program": "dft", "energy_above_hull_meV_per_atom": 0, "magnetic_order": "none"}, "notes_on_the_results": {"notes": ["The free electrons' plasma energy is 3.72 eV (3.8 across c and 3.6 along c). The mean ε₁ first rises through zero at 0.82 eV, but with an ε₂ of 9.7 that is too damped to count as a plasmon. The lowest zero that is sharp, or has little loss, is the plasmon at 18.00 eV.", "Up to 8 eV, the mean ε₂ of the transitions between bands has local peaks of 22 at 1.9 eV and 28 at 4.0 eV. It is already over 1 at 0.3 eV, the lowest energy that is looked at, so no onset is given. A clear window, in which it stays under 1 just above the plasmon, is looked for only where the plasmon lies under 5 eV.", "At 633 nm, depending on the polarisation, it reflects 52% across c and 46% along c, a contrast of 6 points.", "Between 0.5 and 5 eV, a small sphere of it in water absorbs with its most prominent peak at 0.84 eV, where its cross-section for each volume is 8.5 μm² per μm³ and ε is −0.87 + 8.0i for the polarisation that absorbs most. By 5 eV that cross-section has risen further, to 29. The sphere's plasmon needs ε₁ near −3.5 and a small ε₂.", "From 4.03 eV to 4.49 eV, ε₁ is negative for one polarisation and positive for another, and that is the widest of several such stretches. But to count as hyperbolic it has to be larger in size than ε₂ in both, and no such range is 0.05 eV wide. Within that stretch it comes nearest at 4.40 eV, where ε is 2.3 + 23i across c and −6.1 + 24i along c."]}, "run_times": {"this_property": ["r²SCAN single point with independent-particle optics (8 atoms, 726 k-points, 45 empty bands): 8.7 min on 4 vCPUs (AMD EPYC)."]}}